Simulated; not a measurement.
{"formula": "YCuSnTe2Se", "space_group": "Cmcm", "property": "electric field gradients and quadrupole couplings", "method": {"name": "r²SCAN+rVV10", "program": "dft", "known_error": "In our tests on 74 crystals, 83 quadrupole couplings of various elements lay typically 10% from the measured ones, and within 25% four times in five, though small ones can be far off."}, "notes": ["The gradients are for atoms at rest. Vzz is the tensor's principal value of largest size. A coupling is the size of eQVzz/h, for the isotope's tabulated quadrupole moment Q (Stone, IAEA, INDC(NDS)-0833, 2021).", "Spin–orbit coupling is left out, which can move the gradients at and beside Sn and Te. In our tests it moved some heavy elements' by next to nothing, and Bi's in Bi₂Se₃ by over half.", "The remaining notes are on the crystal's structure and ground state.", "r²SCAN+rVV10 puts Cu's and Ag's filled d levels too high, so such a compound's gap is typically 0.6 to 1.1 eV too narrow, and can close.", "With spin–orbit coupling a gap in r²SCAN+rVV10 is usually too narrow, so it needn't be nearer the real one than the gap without."], "caution": "Some of these results are doubtful; see the notes after them.", "structure": {"cell": {"a": 4.182, "b": 14.206, "c": 10.54}, "sites": [["Y", "4a", 0, 0, 0], ["Cu", "4c", 0, 0.4765, 0.25], ["Sn", "4c", 0, 0.7398, 0.25], ["Te", "8f", 0, 0.3514, 0.067], ["Se", "4c", 0, 0.0752, 0.25]], "relaxed_in": "r²SCAN+rVV10", "starting_structure": "a calculated one from the Open Quantum Materials Database"}, "values": {"sites": {"Y": {"Vzz_1e21_V_per_m2": -3.3, "asymmetry": 0.16}, "Cu": {"Vzz_1e21_V_per_m2": -0.52, "asymmetry": 0.94, "Vzz_axis": "along a", "isotope": "63Cu", "quadrupole_coupling_size_MHz": 2.79, "highest_NQR_line_MHz": 1.59}, "Sn": {"Vzz_1e21_V_per_m2": -4.03, "asymmetry": 0.91}, "Te": {"Vzz_1e21_V_per_m2": -7.34, "asymmetry": 0.6}, "Se": {"Vzz_1e21_V_per_m2": -14.5, "asymmetry": 0.49}}}, "ground_state": {"method": "r²SCAN+rVV10", "program": "dft", "energy_above_hull_meV_per_atom": 91, "magnetic_order": "none"}, "notes_on_the_results": {"notes": ["By Löwdin's projections, Cu's d orbitals hold 9.81 electrons, and dxy + dx²−y² − (dxz + dyz)/2 − dz² is −0.01, with z along the axis of Vzz. These counts move charge from anions to cations, so they compare only between sites with like neighbours, and to about 0.03 electron. A positive imbalance makes Vzz more positive, but uneven p orbitals, which aren't counted, often outweigh it.", "Where the asymmetry is near 1, Vzz's sign and axis say little."]}, "run_times": {"this_property": ["r²SCAN+rVV10 single point with electric field gradients (12 atoms, 144 k-points): 39 s on 4 vCPUs (AMD EPYC).", "r²SCAN+rVV10 single point (12 atoms, 144 k-points): 45 s on 4 vCPUs (AMD EPYC).", "Together these used 5.6 vCPU-minutes."]}}